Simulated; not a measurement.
{"formula": "Ag5PdSe5", "space_group": "C2/m", "property": "plasma frequency and Fermi velocity", "method": {"name": "r²SCAN", "program": "The DFT code and BoltzTraP2 26.3.1", "known_error": "In our tests on 28 metals, its plasma frequencies missed the measured ones by 13% in the median and were mostly too high, most of all in the magnets Fe and FeSn, at 1.7 and 2.6 times the measured."}, "notes": ["BoltzTraP2 interpolated the bands from 614 irreducible k-points. The sums over the Fermi surface are at 300 K, without spin–orbit coupling. The plasma frequency is Drude's, unscreened. All electrons are taken to have one mean free path λ, which isn't calculated. Correlations that make electrons heavier are left out."], "values": {"plasma_frequency_eV": 4.0, "rms_fermi_velocity_1e5_m_per_s": 6.13, "resistivity_times_mean_free_path_1e-16_ohm_m2": 19.7, "lowest_plasma_frequency_eV": 2.9, "highest_plasma_frequency_eV": 5.17, "resistivity_times_mean_free_path_along_best_axis_1e-16_ohm_m2": 12.9, "resistivity_times_mean_free_path_along_worst_axis_1e-16_ohm_m2": 35.2}, "structure": {"cell": {"a": 12.256, "b": 5.292, "c": 7.588, "beta": 108.51}, "sites": [["Ag", "2a", 0, 0, 0], ["Ag", "4i", 0.3416, 0, 0.6897], ["Ag", "4i", 0.3539, 0, 0.141], ["Pd", "2c", 0, 0, 0.5], ["Se", "2d", 0, 0.5, 0.5], ["Se", "4i", 0.1429, 0, 0.3291], ["Se", "4i", 0.1602, 0, 0.8204]], "relaxed_in": "r²SCAN", "starting_structure": "a calculated one from the Alexandria database"}, "ground_state": {"method": "r²SCAN", "program": "dft", "energy_above_hull_meV_per_atom": 65, "magnetic_order": "none"}, "notes_on_the_results": {"notes": ["The plasma frequency is 5.17 eV along b, 3.57 at 2° from c and 2.90 at 2° from the normal to the bc plane, with a root mean square of 4.00. On their own k-mesh, these sums have 0.35 states per eV and atom at the Fermi level.", "The resistivity times λ is 12.9 × 10⁻¹⁶ Ω m² along b, 21.8 at 2° from c and 35.2 at 2° from the normal to the bc plane, with a harmonic mean of 19.7."]}, "run_times": {"this_property": ["r²SCAN single point with band energies, 5 runs (11 atoms, 240 k-points): from 23 s (bands at 86 k-points) to 59 s (bands at 320 k-points) on 16 vCPUs (Intel Xeon), summing to 2.9 min.", "BoltzTraP2, band interpolation and Boltzmann transport, 3 runs (11 atoms, 5 bands): from 3 s (86 irreducible k-points) to 4 s (614 irreducible k-points) on 4 vCPUs (Intel Xeon), summing to 11 s.", "Together these used 47 vCPU-minutes."]}}